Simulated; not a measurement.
{"formula": "CrFeCo2", "space_group": "P4/mmm", "property": "Bader charges", "method": {"name": "r²SCAN, with Bader's analysis of the density", "program": "our DFT code", "known_error": "In our tests on over 100 crystals, our DFT code's and VASP's mean charges of an element differed by 0.01 e in the median, and by about 0.3 e at most, in perchlorates, where our DFT code's match a calculation with all the electrons."}, "notes": ["A Bader charge is not an oxidation state: in a salt it's usually smaller, and in an alloy it also counts how the atoms share the space.", "Our own script averages the atoms' charges, and gives any maximum of the density on a bond between two like atoms of a non-metal or metalloid to those atoms.", "Electrons between the atoms, as in an electride, count as an atom's unless the density has a maximum there.", "The remaining notes are on the crystal's structure and ground state.", "r²SCAN puts the magnetic metals Cr, Fe and Co too low in energy beside many of their compounds, so one that has been made can seem unstable, most of all where that element is among its competing phases.", "r²SCAN can give a metal moments that are too large, or that the real one lacks, and can choose the wrong order."], "values": {"mean_charges_e": {"Cr": 0.67, "Fe": 0.05, "Co": -0.36}, "mean_basin_volumes_Å3": {"Cr": 10.2, "Fe": 11.4, "Co": 12.0}}, "structure": {"cell": {"a": 3.569, "c": 3.584}, "sites": [["Cr", "1a", 0, 0, 0], ["Fe", "1c", 0.5, 0.5, 0], ["Co", "2e", 0, 0.5, 0.5]], "relaxed_in": "r²SCAN", "starting_structure": "a calculated one from the Alexandria database"}, "ground_state": {"method": "r²SCAN", "program": "our DFT code", "energy_above_hull_meV_per_atom": 203, "magnetic_order": "ferrimagnetic"}, "run_times": {"this_property": ["Our DFT code, r²SCAN single point with Bader charges (4 atoms, 4,394 k-points, spin-polarised): 59 s on 4 vCPUs (AMD EPYC)."]}}